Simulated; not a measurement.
{"formula": "AgNb2Se4", "space_group": "P3m1", "property": "relaxed structure and formation energy", "method": {"name": "r²SCAN+rVV10", "program": "dft", "known_error": "On layered crystals in our tests, it missed measured formation enthalpies by 0.08 eV per atom and volumes by 1.9% on average. Its competing phases and elements may have used any of our builds. Put on one zero, their energies agreed within 0.13 meV per atom in nine of ten, but about one magnetic run in fifty ended in another state."}, "notes": ["The hull is built from a list of measured and predicted phases of these elements, in the same method. Most of those were relaxed by a learned potential and then loosely by DFT, which in a few left the potential's cell as it was.", "In our tests the cohesive energies of 22 transition metals missed by 0.4 eV per atom on average, and a compound carries its elements' errors in proportion.", "The states at the Fermi level are averaged over about 0.1 eV.", "A label such as Nb1 counts that element's sites, in the structure's order.", "The formation energy is relative to fcc Ag, bcc Nb and trigonal Se.", "Our list of phases has no other structure of this formula, so none was compared."], "values": {"formation_energy_eV_per_atom": -0.827, "energy_above_hull_meV_per_atom": 38, "cohesive_energy_eV_per_atom": 4.76, "band_gap_eV": 0.0, "states_at_fermi_level_per_eV_per_atom": 0.5, "unenhanced_sommerfeld_coefficient_mJ_per_K2_per_mol_of_atoms": 1.19, "density_g_per_cm3": 6.79, "volume_Å3_per_atom": 21.31, "magnetic_order": "none", "dimensions_of_bonding": 2, "is_polar": true, "nearest_neighbours_Å": {"Ag–Se": 2.51, "Nb–Se": 2.59}, "neighbours": {"Ag": "4 Se (1 at 2.51 and 3 at 2.76 Å) [AgSe₄, with angles of 79 and 133°]", "Nb1 and Nb2": "6 Se at 2.59 to 2.62 Å and 6 Nb at 3.50 Å [NbSe₆ trigonal prism]", "Se1 and Se4": "3 Nb at 2.59 Å", "Se2": "1 Ag at 2.51 Å and 3 Nb at 2.60 Å", "Se3": "3 Nb at 2.62 Å and 3 Ag at 2.76 Å"}, "shortest_distances_of_other_pairs_Å": {"Ag–Ag": 3.5, "Ag–Nb": 3.55}, "lowest_mixture_of_other_formulas": [{"formula": "NbSe2", "space_group": "P6_3/mmc", "share_of_atoms": 0.857, "formation_energy_eV_per_atom": -1.009, "structure_is_from": "the Materials Project"}, {"formula": "Ag", "share_of_atoms": 0.143}], "energy_above_that_mixture_meV_per_atom": 38}, "structure": {"cell": {"a": 3.498, "c": 14.078}, "sites": [["Ag", "1a", 0, 0, 0], ["Nb", "1a", 0, 0, 0.2522], ["Nb", "1b", "1/3", "2/3", 0.7047], ["Se", "1a", 0, 0, 0.5895], ["Se", "1a", 0, 0, 0.8214], ["Se", "1b", "1/3", "2/3", 0.1338], ["Se", "1b", "1/3", "2/3", 0.3675]], "relaxed_in": "r²SCAN+rVV10", "before_relaxation": {"source": "a calculated one, made by putting other elements into a structure from the Materials Project or the Crystallography Open Database and relaxing it with the learned potential PET-OMat", "space_group": "P3m1", "cell": {"a": 3.532, "c": 14.902}, "sites": [["Ag", "1a", 0, 0, 0], ["Nb", "1a", 0, 0, 0.241], ["Nb", "1b", "1/3", "2/3", 0.7187], ["Se", "1a", 0, 0, 0.6083], ["Se", "1a", 0, 0, 0.8294], ["Se", "1b", "1/3", "2/3", 0.1288], ["Se", "1b", "1/3", "2/3", 0.3515]]}}, "notes_on_the_results": {"notes": ["DFT reaches this structure both by itself and after a learned potential has taken the relaxation's first steps. No distortion of lower symmetry was looked for, except any that an order of spins or orbitals brings, so the crystal may be unstable against one.", "Through its 4 Se, Ag shares a face with 1 Nb, and corners with 6 Ag (Ag–Se–Ag 79°) and 9 Nb. Through its 6 Se, Nb1 shares a face with 1 Ag, edges with 6 Nb, and corners with 6 Ag. Through its 6 Se, Nb2 shares edges with 6 Nb, and corners with 3 Ag.", "The strongest bonds, judged by their lengths, form layers, and the shortest contact between those is Se–Se at 3.72 Å.", "Weak moments appear on a coarse mesh of k-points, but not on the finest."]}, "run_times": {"relaxation_and_ground_state": ["r²SCAN+rVV10 single point, 8 runs (7 atoms): from 10 s (300 k-points, light settings) to 22 s (300 k-points, spin-polarised, light settings) on 4 vCPUs (AMD EPYC), summing to 2.1 min.", "r²SCAN+rVV10 single point, 4 runs (spin-polarised, light settings): from 10 s (14 atoms, 144 k-points) to 53 s (28 atoms, 72 k-points) on 16 vCPUs (AMD EPYC), summing to 1.8 min.", "r²SCAN+rVV10 relaxation, 7 runs (spin-polarised): from 25 s (7 atoms, 324 k-points, 7 steps) to 65 s (14 atoms, 392 k-points, 4 steps) on 16 vCPUs (AMD EPYC), summing to 4.7 min.", "r²SCAN+rVV10 single point with band energies (7 atoms, 363 k-points, bands at 211 k-points): 12 s on 16 vCPUs (AMD EPYC).", "Together these used 1.9 vCPU-hours."]}}